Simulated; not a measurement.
{"formula": "Nb3Sb", "space_group": "Pm-3n", "property": "vacancy", "of": {"defect": "Sb vacancy", "ends_as": "Nb on Sb's site beside a vacancy of Nb", "charge": 0}, "method": {"name": "r²SCAN supercell, relaxed in a fixed cell", "program": "dft", "known_error": "In 25 pure metals the vacancy's energy was 0.3 eV from the measured one on average and up to 1.1 eV off; no alloy or metallic compound was checked, and of magnetic compounds only two oxides, whose O vacancies were 0.3 and 0.9 eV too high."}, "notes": ["It is in a supercell of 64 atoms that repeats every 10.6 Å.", "In the compound the chemical potential of Sb is at most its element's, and wherever it is lower, the vacancy costs less by as much.", "The values leave out spin–orbit coupling."], "values": {"formation_energy_with_its_atom_put_in_its_element_eV": 4.4, "the_same_with_no_atom_moved_eV": 5.71, "element_as": "rhombohedral Sb (space group R-3m)", "change_of_net_moment_muB": 0.0}, "structure": {"cell": {"a": 5.281}, "sites": [["Nb", "6c", 0.25, 0, 0.5], ["Sb", "2a", 0, 0, 0]], "relaxed_in": "r²SCAN", "starting_structure": "a measured one from the Crystallography Open Database"}, "ground_state": {"method": "r²SCAN", "program": "dft", "energy_above_hull_meV_per_atom": 0, "magnetic_order": "none"}, "notes_on_the_results": {"notes": ["Relaxing moves the nearest atoms: 12 Nb by between 2.90 Å inwards and 0.02 Å outwards. One Nb atom moves into the empty site and leaves its own, so the defect is an antisite beside a vacancy of Nb. The distances that shorten by 0.4 Å or more, to under 3.6 Å, are 1 Nb–Nb from 5.28 to 2.91 Å, 4 Nb–Nb from 4.94 to 2.94 Å and 1 Nb–Nb from 5.90 to 3.02 Å.", "A learned potential (PET-OMat) gave DFT its first guess. It also pushed the atoms around this vacancy to look for other minima, and the lowest that it reached in that way led DFT to the form that counts. Such a search can miss a still lower one. Also relaxed: the same site from its first guess, 1.24 eV higher (its largest move is Nb's 0.02 Å). That comparison is only on the relaxation's coarser k-points."]}, "run_times": {"this_property": ["The learned potential PET-OMat, relaxations of a supercell with a vacancy (63 atoms, 1 defect position): 19 s on 16 vCPUs (AMD EPYC).", "r²SCAN relaxation in a fixed cell, 3 runs (3×3×3 k-mesh): from 34 s (63 atoms, 6 steps) to 1.7 min (63 atoms, 5 steps) on 16 vCPUs (Intel Xeon), summing to 3.5 min.", "r²SCAN single point, 6 runs (63 atoms): from 13 s (3×3×3 k-mesh) to 4.0 min (3×3×3 k-mesh, spin-polarised) on 16 vCPUs (Intel Xeon), summing to 12 min.", "r²SCAN single point, 2 runs (8 atoms): 6 s (6×6×6 k-mesh) and 13 s (1,024 k-points) on 4 vCPUs (Intel Xeon).", "Together these used 4.2 vCPU-hours.", "Its runs, timed or not, include those on the perfect crystal, but not any shared ones behind its element's energy."]}}